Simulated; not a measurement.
{"film": "amorphous In–Zn oxide (In:Zn = 1:5)", "defect": "one H in an oxygen vacancy", "method": "Plane-wave PAW DFT in VASP 6.6.1, with the potentials In_d, Ga_d_GW, Zn, O and H, at 450 eV, in a periodic amorphous cell of about 72 metal atoms, made self-consistent at the one k-point (¼, ¼, ¼). Each run begins with a rough one in PBEsol, which in a charged cell gives a BRMIX warning, as it starts from neutral atoms. Every run is a single point at a structure that r²SCAN relaxed in our DFT code, in a cell that a learned potential had quenched. A defect's structure is a minimum from a search about one site. It needn't be the lowest there, nor its charge the stable one. The cell has one defect for about 100 O, and a uniform background cancels any charge. Its O are matched to the perfect film's by the least movement, which also names any vacant site, and a distance from the defect is from the nearest of that site and its H. r²SCAN and LAK are meta-GGAs, and HSE06 is a screened hybrid. A quadrupole coupling, as NMR sees it, is C_Q = eQV_zz/h, where V_zz is the largest principal value in size of the electric field gradient at the nucleus, with the atoms at rest and no spin. η is that tensor's asymmetry, from 0 to 1, and near 1 the sign of C_Q means little. Q is 2.85783 for ²H, −25.58 for ¹⁷O, 772 for ¹¹⁵In, 107 for ⁷¹Ga and 122 for ⁶⁷Zn, in mb (Pyykkö, Mol. Phys. 116, 1328, 2018), the last good to 8%. The cores are frozen, so their polarisation is left out. The atoms described are any H, any hydroxyl's O, the nearest metal to any H on metal and, where electrons are trapped, the nearby metal or pair of metals whose spheres gain most s electrons in r²SCAN. Beside an H, those must also match the metals that hold the electrons in our DFT code. If that leaves no O or no metal, the most changed one is added, which is that within 4 Å whose 1s level the defect moves most, up or down. In, Ga and Zn count as bonded to O within 2.65, 2.35 and 2.5 Å, and to H within 2.45, 2.2 and 2.25, and H to O within 1.3.", "film's_making": "The film is modelled by 6 cubic, periodic and stoichiometric cells of 150 atoms, with no surface and no hydrogen of their own. A learned potential cooled each from a melt, at 30 K/ps from 1,900 to 700 K, at no pressure. Most compositions were cooled more slowly, but those like this one then tend to crystallise. 2 more of this film's cells were dropped for beginning to crystallise. r²SCAN relaxed the cells to zero pressure, though a cube keeps a shear stress of about 1 GPa, and aged them: it put a vacancy (neutral, and +2) or a proton at each O, or a hydride beside each metal atom, relaxed, undid that and relaxed again, and kept any form that was over 0.04 eV lower with no O–O or metal–metal bond. A wider search can still find lower ones. A sputtered or ALD film isn't made so, and its structure may differ.", "known_errors": "Against PySCF's r²SCAN with all electrons in 11 small molecules, the gradients at In, Ga and Zn were on average 10 to 12% too small with the usual potentials, and 2 to 4% with semicore ones, which free the next s and p shells. With either they were about 4% too small at O, and 3% too large at H. In four cells of amorphous InGaZnO₄, semicore potentials raised In's by 10%, Ga's by 9% and Zn's by 4%. No value here is corrected for that. In five defects' cells with the usual potentials, a cutoff of 600 eV or four k-points moved an element's in r²SCAN by under 1% on average. No larger cell was tried, and no second code has repeated a film.", "lab_check": "Against seven measured couplings of Zn, Ga and O in crystalline oxides and hydroxides, r²SCAN's median miss was 20%, which misses our bar of 15%, LAK's 20% and HSE06's 18%. r²SCAN's were 20 to 26% too small at three Ga, 43% at the one Zn, and up to 17% too large at three O. With semicore potentials, which we tried afterwards, its median miss was 18%. We found none at In or H, or in a film.", "series": "Quadrupole couplings: single H atoms in oxygen vacancies in amorphous In–Zn oxide (In:Zn = 1:5)", "cell": {"name": "cell 4, site 79", "atoms_with_no_defect": "In12 Zn60 O78", "side_Å": 12.29, "film's_density_g/cm³": 5.92}, "charge": "−1", "hydrogen_is": "H on metal", "metals_about_the_vacant_site_in_the_perfect_film": "InZn3", "atoms_within_4_Å_of_the_defect_or_described_below,_by_their_numbers_in_this_cell,_xyz_in_Å": "the vacant site: 0.29 0.34 0.13; H 149: 0.00 0.00 0.00; Zn 60: 1.99 -0.04 -0.13; Zn 16: -0.60 -0.84 1.46; Zn 61: -1.44 -0.41 -1.04; O 108: 1.98 -1.09 1.60; O 90: 1.85 0.44 -2.01; O 109: -2.50 -0.86 0.52; In 4: 1.81 2.40 1.10; O 84: -0.40 -2.69 1.05; O 105: -0.75 -1.78 -2.26; O 115: -2.15 1.25 -1.65; Zn 36: -1.82 2.54 0.11; O 104: -0.35 3.02 1.48; O 117: -1.21 0.37 2.87; Zn 25: -0.33 -3.09 -0.84; Zn 48: 0.55 -0.56 -3.16; Zn 30: -3.02 0.43 1.86; Zn 42: 1.57 -3.04 1.08; O 72: 1.64 1.72 3.19; O 129: 1.72 3.60 -0.76; Zn 27: -0.98 2.11 -2.92; Zn 43: 2.14 -0.24 3.36; O 86: 1.73 -3.25 -0.85", "about_this_form": ["A wider search in r²SCAN has since found a lower form at this site and charge.", "In r²SCAN this form's highest filled level lies over the conduction edge or within 0.3 eV of it, so in a larger cell the band may take its electrons.", "Its H is bonded as at charge +1, and metals nearby trap the two further electrons. Except in Ga-rich films with no In, such forms nearly always lie over their site's form at +1 in HSE06, even with the Fermi level at the conduction edge.", "The film doesn't go back once this defect is undone, so its changes include a lasting rearrangement."], "nuclei": [{"nucleus": "²H of atom 149", "is": "an H on metal", "neighbours_(and_how_many_O_each_metal_has)": "Zn at 1.79 Å (3 O), Zn at 1.82 Å (3 O), Zn at 2.00 Å (3 O); nearest O at 2.69 and 2.77 Å", "C_Q_MHz": {"r²SCAN": -0.031, "LAK": -0.032, "HSE06": -0.032}, "η": {"r²SCAN": 0.18, "LAK": 0.19, "HSE06": 0.19}}, {"nucleus": "¹⁷O of atom 108", "is": "the most changed O within 4 Å", "neighbours_(and_how_many_O_each_metal_has)": "Zn at 1.97 Å (4 O), Zn at 2.01 Å (4 O), Zn at 2.02 Å (3 O), Zn at 2.06 Å (5 O)", "from_the_defect_Å": 2.65, "in_the_perfect_film": "Zn at 1.89 Å (4 O), Zn at 1.96 Å (4 O), Zn at 2.00 Å (5 O), Zn at 2.18 Å (5 O)", "moved_from_there_Å": 0.16, "in_the_perfect_film_in_r²SCAN": {"C_Q_MHz": -2.15, "η": 0.19}, "C_Q_MHz": {"r²SCAN": -2.11, "LAK": -2.1, "HSE06": -2.13}, "η": {"r²SCAN": 0.84, "LAK": 0.83, "HSE06": 0.86}}, {"nucleus": "⁶⁷Zn of atom 16", "is": "the nearest metal to an H on metal", "neighbours": "O at 1.91, 1.96 and 2.13 Å; H at 1.79 Å; nearest metal Zn at 2.67 Å", "from_the_defect_Å": 1.79, "in_the_perfect_film": "O at 1.92, 1.99, 2.01 and 2.11 Å; nearest metal Zn at 2.73 Å", "moved_from_there_Å": 0.08, "in_the_perfect_film_in_r²SCAN": {"C_Q_MHz": 20.4, "η": 0.98}, "C_Q_MHz": {"r²SCAN": -25.0, "LAK": -25.2, "HSE06": -26.0}, "η": {"r²SCAN": 0.33, "LAK": 0.37, "HSE06": 0.35}}, {"nucleus": "¹¹⁵In of atom 4", "is": "a metal with a share of the trapped electrons", "neighbours": "O at 2.15, 2.20, 2.22 and 2.28 Å; nearest metal Zn at 2.74 Å", "from_the_defect_Å": 2.74, "in_the_perfect_film": "O at 2.13, 2.14, 2.14, 2.18 and 2.18 Å; nearest metal Zn at 2.95 Å", "moved_from_there_Å": 0.71, "s_electrons_gained_in_r²SCAN": 0.12, "in_the_perfect_film_in_r²SCAN": {"C_Q_MHz": 158, "η": 0.59}, "C_Q_MHz": {"r²SCAN": 123, "LAK": 132, "HSE06": 137}, "η": {"r²SCAN": 0.64, "LAK": 0.83, "HSE06": 0.74}}], "other_atoms_within_4_Å": {"columns": "the atom (and its neighbours), its distance from the defect in Å, C_Q in MHz in the perfect film in r²SCAN, the same here in r²SCAN, LAK and HSE06, and η here in r²SCAN", "rows": ["Zn 60 (3 O and 1 H, was 5 O) 1.76 15.2 -27.8 -27.7 -28.5 0.15", "Zn 61 (3 O and 1 H, was 4 O) 1.82 16.3 24.4 24.6 24.7 0.13", "O 90 (InZn3) 2.65 -2.29 1.29 1.17 1.32 0.70", "O 109 (Zn4) 2.70 3.78 3.88 3.67 4.02 0.20", "O 84 (Zn4) 2.92 2.51 2.67 2.61 2.69 0.26", "O 105 (Zn4) 2.97 3.30 3.34 3.08 3.48 0.48", "O 115 (Zn4) 2.99 -1.95 -2.02 -1.99 -2.05 0.57", "Zn 36 (4 O) 3.05 29.4 28.2 28.9 28.4 0.79", "O 104 (In2Zn2) 3.07 2.48 2.12 2.00 2.18 0.32", "O 117 (In2Zn2) 3.12 2.90 2.39 2.30 2.47 0.49", "Zn 25 (4 O) 3.22 15.2 18.3 18.7 18.7 0.28", "Zn 48 (4 O) 3.25 16.7 15.4 15.7 15.9 0.53", "Zn 30 (4 O) 3.57 17.4 14.9 15.2 15.4 0.49", "Zn 42 (5 O) 3.59 -20.0 -20.3 -20.6 -21.2 0.35", "O 72 (In2Zn2) 3.62 2.73 1.63 1.55 -1.72 0.95", "O 129 (In3Zn) 3.67 2.66 -2.26 -2.12 -2.49 0.26", "Zn 27 (4 O) 3.73 -25.2 -24.0 -24.4 -25.2 0.19", "Zn 43 (4 O) 3.76 25.8 24.6 25.2 25.0 0.51", "O 86 (Zn4) 3.78 -1.43 3.19 2.88 3.35 0.53"]}, "run_times": ["r²SCAN ground state, with core levels and field gradients, in VASP, 2 runs (150 atoms): 481 to 608 s each on 16 vCPUs (AMD EPYC).", "LAK ground state, with core levels and field gradients, in VASP (150 atoms): 784 s on 16 vCPUs (AMD EPYC).", "HSE06 ground state, with core levels and field gradients, in VASP (150 atoms): 2,077 s on 16 vCPUs (AMD EPYC)."]}